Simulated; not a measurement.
{"formula": "Na5UTe5", "space_group": "C2/m", "property": "band gap", "method": {"name": "HSE06, without phonons or spin–orbit coupling", "program": "dft", "known_error": "We have no test on such magnets, and in our tests on four magnetic dioxides of actinides HSE06 missed the measured gap by 0.3 eV on average."}, "notes": ["Whether the gap is direct is judged in the zone of the magnetic cell, which is twice as large as the crystal's primitive cell and folds its bands.", "Spin–orbit coupling, which is left out, splits a partly filled f shell, and may change this gap markedly.", "The remaining notes are on the crystal's structure and ground state.", "A partly filled 5f shell has several states in r²SCAN, and a calculation can end in one that is up to 0.1 eV per atom above the lowest, with another gap and another ranking of the magnetic orders.", "The ground state's moments on uranium are the spins alone, without the orbital moments that spin–orbit coupling brings. The real moments on uranium, and their order, may be quite different, or they may vanish.", "r²SCAN+rVV10 can choose the wrong magnetic order, or give one to a crystal that really has none."], "caution": "The crystal's structure or ground state is in some doubt; see the notes after the results.", "values": {"band_gap_eV": 1.06, "gap_type": "indirect, but nearly direct", "least_direct_gap_eV": 1.08, "band_gap_with_spin_orbit_eV": null}, "structure": {"cell": {"a": 14.683, "b": 6.114, "c": 8.807, "beta": 108.3}, "sites": [["Na", "2a", 0, 0, 0], ["Na", "4i", 0.3105, 0, 0.1759], ["Na", "4i", 0.3171, 0, 0.642], ["U", "2c", 0, 0, 0.5], ["Te", "2d", 0, 0.5, 0.5], ["Te", "4i", 0.1456, 0, 0.3293], ["Te", "4i", 0.1554, 0, 0.8176]], "relaxed_in": "r²SCAN+rVV10", "starting_structure": "a calculated one from the Alexandria database"}, "ground_state": {"method": "r²SCAN+rVV10", "program": "dft", "energy_above_hull_meV_per_atom": 63, "band_gap_eV": 0.72, "band_gap_with_spin_orbit_eV": 0.56, "magnetic_order": "antiferromagnetic"}, "notes_on_the_results": {"notes": ["HSE06 with spin–orbit coupling isn't set up here for magnets. The change that the coupling makes in r²SCAN+rVV10 would leave a gap of 0.90 eV, but what it does to this partly filled shell there needn't hold in HSE06.", "The remaining notes are on the crystal's structure and ground state.", "The ground state's band edges weren't searched for again with spin–orbit coupling, so its gap with that may be too wide."]}, "run_times": {"this_property": ["HSE06 single point with band energies, 2 runs (22 atoms, 12 k-points, bands at 10 k-points, spin-polarised): 20 to 24 min each on 32 vCPUs (Intel Xeon).", "PBEsol+U single point, 2 runs (22 atoms, 8 k-points, spin-polarised): 65 s to 3.5 min each on 4 vCPUs (Intel Xeon).", "PBEsol+U search for the lowest filling of the orbitals (22 atoms, 8 k-points, spin-polarised, light settings): 5.6 min on 4 vCPUs (Intel Xeon).", "Together these used 24 vCPU-hours."]}}